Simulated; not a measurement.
{"formula": "IrZn2", "space_group": "P4/mmm", "property": "plasma frequency and Fermi velocity", "method": {"name": "r²SCAN", "program": "The DFT code and BoltzTraP2 26.3.1", "known_error": "In our tests on 28 metals, its plasma frequencies missed the measured ones by 13% in the median and were mostly too high, most of all in the magnets Fe and FeSn, at 1.7 and 2.6 times the measured."}, "notes": ["BoltzTraP2 interpolated the bands from 357 irreducible k-points. The sums over the Fermi surface are at 300 K, without spin–orbit coupling. The plasma frequency is Drude's, unscreened. All electrons are taken to have one mean free path λ, which isn't calculated. Correlations that make electrons heavier are left out."], "caution": "The crystal's structure or ground state is in some doubt; see the notes after the results.", "structure": {"cell": {"a": 4.222, "c": 2.814}, "sites": [["Ir", "1a", 0, 0, 0], ["Zn", "2e", 0, 0.5, 0.5]], "relaxed_in": "r²SCAN", "starting_structure": "a calculated one, made by putting other elements into a structure from the Materials Project or the Crystallography Open Database and relaxing it with the learned potential PET-OMat"}, "values": {"plasma_frequency_eV": 6.57, "rms_fermi_velocity_1e5_m_per_s": 9.53, "resistivity_times_mean_free_path_1e-16_ohm_m2": 11.2, "lowest_plasma_frequency_eV": 5.22, "highest_plasma_frequency_eV": 7.15, "resistivity_times_mean_free_path_along_best_axis_1e-16_ohm_m2": 9.68, "resistivity_times_mean_free_path_along_worst_axis_1e-16_ohm_m2": 16.1}, "ground_state": {"method": "r²SCAN", "program": "dft", "energy_above_hull_meV_per_atom": 28, "magnetic_order": "none"}, "notes_on_the_results": {"notes": ["The plasma frequency is 7.15 eV in the ab plane and 5.22 along c, with a root mean square of 6.57. On their own k-mesh, these sums have 0.30 states per eV and atom at the Fermi level.", "The resistivity times λ is 9.68 × 10⁻¹⁶ Ω m² in the ab plane and 16.1 along c, with a harmonic mean of 11.2.", "The remaining notes are on the crystal's structure and ground state.", "Another structure of this formula, one from OQMD in space group Cmcm, lies 22 meV per atom below the crystal."]}, "run_times": {"this_property": ["r²SCAN single point with band energies, 3 runs (3 atoms, 882 k-points): from 8 s (bands at 150 k-points) to 11 s (bands at 320 k-points) on 4 vCPUs (AMD EPYC), summing to 27 s.", "BoltzTraP2, band interpolation and Boltzmann transport, 2 runs (3 atoms, 4 bands): 8 s (150 irreducible k-points) and 8 s (357 irreducible k-points) on 4 vCPUs (Intel Xeon).", "Together these used 2.9 vCPU-minutes."]}}